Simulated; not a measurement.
{"formula": "CoNi4Pd3", "space_group": "I4/mmm", "property": "Bader charges", "method": {"name": "r²SCAN, with Bader's analysis of the density", "program": "our DFT code", "known_error": "In our tests on over 100 crystals, our DFT code's and VASP's mean charges of an element differed by 0.01 e in the median, and by about 0.3 e at most, in perchlorates, where our DFT code's match a calculation with all the electrons."}, "notes": ["Sites are numbered by element in the order of the structure's list, and are given only where an element's atoms differ by 0.05 e or more.", "A Bader charge is not an oxidation state: in a salt it's usually smaller, and in an alloy it also counts how the atoms share the space.", "Our own script averages the atoms' charges, and gives any maximum of the density on a bond between two like atoms of a non-metal or metalloid to those atoms.", "Electrons between the atoms, as in an electride, count as an atom's unless the density has a maximum there.", "The remaining notes are on the crystal's structure and ground state.", "r²SCAN puts the magnetic metals Cr, Fe and Co too low in energy beside many of their compounds, so one that has been made can seem unstable, most of all where that element is among its competing phases.", "r²SCAN can give a metal moments that are too large, or that the real one lacks, and can choose the wrong order."], "structure": {"cell": {"a": 3.745, "c": 14.138}, "sites": [["Co", "2a", 0, 0, 0], ["Ni", "8g", 0, 0.5, 0.1202], ["Pd", "2b", 0, 0, 0.5], ["Pd", "4e", 0, 0, 0.2508]], "relaxed_in": "r²SCAN", "starting_structure": "a calculated one from the Alexandria database"}, "values": {"mean_charges_e": {"Co": 0.34, "Ni": 0.16, "Pd": -0.33}, "charges_of_unlike_sites_e": {"Pd1": -0.46, "Pd2": -0.26}, "mean_basin_volumes_Å3": {"Co": 10.9, "Ni": 10.9, "Pd": 14.9}}, "ground_state": {"method": "r²SCAN", "program": "our DFT code", "energy_above_hull_meV_per_atom": 52, "magnetic_order": "ferromagnetic"}, "run_times": {"this_property": ["Our DFT code, r²SCAN single point with Bader charges (8 atoms, 1,024 k-points, spin-polarised): 1.8 min on 4 vCPUs (AMD EPYC)."]}}